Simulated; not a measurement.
{"formula": "MgCdGe2As4", "space_group": "I-4", "property": "lattice thermal conductivity", "of": {"temperature_K": 600}, "method": {"name": "the phonons' Boltzmann equation with three-phonon, four-phonon and isotope scattering, and wave-like tunnelling between branches, on forces from r²SCAN+rVV10", "program": "The DFT code, phono3py 4.13 and FourPhonon 1.3, with our own scripts for the force constants", "known_error": "In our test of r²SCAN near 300 K on 44 crystals that are bonded in three dimensions, it lay typically 13% above single crystals' measured values and 50% above polycrystals', and one in ten was off by a factor of 2."}, "notes": ["Mg and Cd are ordered here on sites with like surroundings, over which a real sample may mix them at random. The conductivity is the ordered model's. Scattering by disorder is left out, so the disordered alloy's may be several times lower, above all where it mixes unlike masses.", "The conductivity is a mean over directions, for the perfect lattice as it is at 0 K, whether or not that survives to this temperature.", "The force constants were fitted to the forces in 178 randomly displaced supercells, with Born charges found by perturbation theory with r²SCAN.", "The strongest bonds set the cubic forces' share, which says little of a loosely held atom.", "The carriers' medians are weighted by the heat that each mode carries, and that of the free path needn't be the product of the other two. These medians follow whichever modes still carry the heat, so more scattering can raise them.", "Branches are counted from the lowest at each wavevector.", "The phonons' mesh has 1,210 wavevectors, and a listed mode's share of the heat is that of all its equivalent wavevectors together. The modes nearest Γ also stand for the longer waves that the mesh misses, so their shares, and those of the lowest frequencies, depend on the mesh. The four-phonon rates are sampled at random, so the lifetime and share of a mode that is scattered mostly that way can be far off.", "Tunnelling between branches is in the conductivity, and is left out of the shares of the heat and of the medians.", "The grains' walls are taken to scatter every phonon. The values by axis within one grain have the bulk crystal's tunnelling.", "An element's sites are numbered in the order in which the structure lists them.", "Wavevectors q are in the reciprocal axes of the conventional cell."], "caution": "The crystal's structure or ground state is in some doubt; see the notes after the results.", "structure": {"cell": {"a": 5.949, "c": 11.142}, "sites": [["Mg", "2a", 0, 0, 0], ["Cd", "2c", 0, 0.5, 0.25], ["Ge", "2b", 0, 0, 0.5], ["Ge", "2d", 0, 0.5, 0.75], ["As", "8g", 0.2232, 0.2532, 0.6232]], "relaxed_in": "r²SCAN+rVV10", "starting_structure": "a calculated one from the Open Quantum Materials Database"}, "values": {"conductivity_W_per_m_K": 3.8, "conductivity_by_axis_W_per_m_K": {"a": 3.9, "b": 3.9, "c": 3.6}, "isotopically_pure_conductivity_W_per_m_K": 3.8, "conductivity_in_100_nm_grains_W_per_m_K": 2.1, "conductivity_by_axis_within_one_100_nm_grain_W_per_m_K": {"a": 2.2, "b": 2.2, "c": 1.9}, "frequency_below_which_heat_is_carried_in_100_nm_grains_cm-1": {"50%": 47, "90%": 131}, "percent_of_heat_by_the_lowest_three_branches_in_100_nm_grains": 60, "lattice_thermal_diffusivity_mm2_per_s": 2.3, "isochoric_heat_capacity_MJ_per_m3_K": 1.65, "heat_carriers": {"median_free_path_nm": 92, "median_speed_km_per_s": 2.2, "median_lifetime_ps": 32, "percent_of_heat_capacity_that_carries_half_the_heat": 0.53}, "frequency_below_which_heat_is_carried_cm-1": {"50%": 33, "90%": 100}, "percent_of_heat_by_frequency_cm-1": {"0 to 20": 17, "20 to 40": 45, "40 to 60": 14, "60 to 80": 8, "80 to 100": 5, "100 to 120": 3, "120 to 140": 3, "over 140": 5}, "percent_of_heat_by_branch": {"1": 28, "2": 31, "3": 17, "4": 2, "5": 3, "6": 3, "7 to 24": 15}, "modes_that_carry_the_most_heat": [{"branch": 3, "at": "q = (1/11, 0, 0)", "equivalent_wavevectors": 4, "frequency_cm-1": 22, "speed_km_per_s": 4.3, "lifetime_ps": 74, "percent_of_heat": 4.4}, {"branch": 2, "at": "q = (1/11, 0, 0)", "equivalent_wavevectors": 4, "frequency_cm-1": 14, "speed_km_per_s": 2.7, "lifetime_ps": 170, "percent_of_heat": 4.2}, {"branch": 3, "at": "q = (1/11, 0, 1/5)", "equivalent_wavevectors": 8, "frequency_cm-1": 36, "speed_km_per_s": 4.2, "lifetime_ps": 32, "percent_of_heat": 3.5}, {"branch": 2, "at": "q = (1/11, 0, 1/5)", "equivalent_wavevectors": 8, "frequency_cm-1": 22, "speed_km_per_s": 2.7, "lifetime_ps": 78, "percent_of_heat": 3.5}, {"branch": 1, "at": "q = (1/11, 0, 0)", "equivalent_wavevectors": 4, "frequency_cm-1": 13, "speed_km_per_s": 2.5, "lifetime_ps": 140, "percent_of_heat": 2.9}, {"branch": 1, "at": "q = (1/11, 0, 1/5)", "equivalent_wavevectors": 8, "frequency_cm-1": 15, "speed_km_per_s": 1.8, "lifetime_ps": 120, "percent_of_heat": 2.6}, {"branch": 2, "at": "q = (1/11, 1/11, 1/5)", "equivalent_wavevectors": 8, "frequency_cm-1": 21, "speed_km_per_s": 2.2, "lifetime_ps": 98, "percent_of_heat": 2.5}, {"branch": 2, "at": "q = (1/11, 1/11, 0)", "equivalent_wavevectors": 4, "frequency_cm-1": 21, "speed_km_per_s": 2.8, "lifetime_ps": 99, "percent_of_heat": 2.2}], "heat_capacity_weighted_anharmonic_linewidth_percent_of_frequency": 2.1, "cubic_forces_at_classical_thermal_displacements_percent_of_harmonic": 25, "four_phonon_percent_of_heat_carrying_phonons_scattering": 20, "tunnelling_percent_of_conductivity": 3}, "ground_state": {"method": "r²SCAN+rVV10", "program": "dft", "energy_above_hull_meV_per_atom": 6, "magnetic_order": "none"}, "notes_on_the_results": {"notes": ["The conductivity would be 27% higher without four-phonon scattering, and 1% lower in the relaxation-time approximation.", "Our own correction for the longest sound waves, which phono3py's mesh samples poorly, gives 14% of the conductivity.", "Tunnelling isn't calculated again for the mean values without four-phonon scattering, with one isotope of each element and in grains, but is held at 0.12 W/(m K).", "By the fitted force constants, the lowest optical mode at Γ is 57 cm⁻¹, moving the atoms mostly perpendicular to c, with 47% of its kinetic energy on As, 35% on Cd and 10% on Ge; and the lowest mode of the waves that double the cell, at q = (1/2, 1/2, 0), is 44 cm⁻¹, moving the atoms mostly perpendicular to c, with 50% of its kinetic energy on Cd, 38% on As and 12% on Ge (12% on Ge2).", "A separate calculation of its harmonic spectrum, by frozen waves, found no imaginary mode at its own wavevectors.", "The remaining notes are on the crystal's structure and ground state.", "At its size, the gap in r²SCAN+rVV10 is typically 20 to 40% too narrow, by our tests, and can be under half the real one."]}, "run_times": {"this_property": ["Drawing of randomly displaced supercells: 2 s on 4 vCPUs (AMD EPYC).", "r²SCAN+rVV10 single point, 144 runs: from 8 s (32 atoms, 9 k-points) to 28 s (40 atoms, 16 k-points) on 16 vCPUs (AMD EPYC), summing to 30 min.", "r²SCAN+rVV10 single point, 38 runs (24 atoms): from 15 s (9 k-points) to 25 s (12 k-points) on 4 vCPUs (AMD EPYC), summing to 13 min.", "r²SCAN DFPT permittivity and Born charges with their ground state (8 atoms, 200 k-points, further k-points of its own for the field's response): 5.0 min on 4 vCPUs (Intel Xeon 6975P-C).", "phono3py and FourPhonon, phonon Boltzmann transport with three-phonon scattering and randomly sampled four-phonon processes, after a fit of force constants to given forces (8 atoms, 1,210 three-phonon q-points): 2.0 min on 16 vCPUs (AMD EPYC).", "Together these used 9.7 vCPU-hours."]}}